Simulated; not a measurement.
{"formula": "Sr2TiO(AsO4)2", "space_group": "Cc", "property": "spontaneous polarisation and its reversal", "method": {"name": "r²SCAN, by the Berry phase along a path from a relaxed non-polar structure, at 0 K", "program": "The DFT code, with our own scripts for that structure, the path, the branch and the barrier", "known_error": "In our tests on 22 ferroelectric phases, the polarisation at 0 K was typically 28% from the one measured at finite temperature and usually too high, by half or more in all five with barriers under 5 meV per atom. At worst it was 6.6 times the measured one in SrBi₂Ta₂O₉ and 3.5 times in Sn₂P₂S₆, or 1.9 and 2.3 times other published values, which we took up only after seeing those misses. No measurement tests the barrier or the field."}, "notes": ["The polarisation is the change from the reference, a non-polar structure halfway to the reversed crystal, on the one branch that the Berry phase follows over 5 points of a path from there to the crystal, which are interpolated and not relaxed. It is the charge that this route carries, and one that moves other atoms, or turns whole molecules, can give another size or the opposite sign.", "The components add as vectors along the cell's oblique axes, and so aren't projections.", "The reference was relaxed with its symmetry held, and is given with its own axes, origin and order of sites.", "The shifts of the crystal's sites run from the reference to the crystal, and are measured from the mean of the O atoms.", "The reference is the top of the path. Another route could be easier.", "The ideal field comes from the path's steepest slope of the energy against the polarisation, with the whole crystal turning over at once. Real crystals switch at far lower fields, by moving the walls between domains, if they don't break down first.", "References were sought only in the crystal's primitive cell. An antipolar order that needs a larger cell wasn't tried, and could lie far lower, even below the crystal.", "The remaining notes are on the crystal's structure and ground state.", "In a wide-gap oxide of Ti, V, Nb, Ta, Mo or W, the gap in r²SCAN is typically 0 to 15% below the measured edge of absorption, by our tests."], "caution": "Some of these results are doubtful; see the notes after them.", "structure": {"cell": {"a": 7.547, "b": 16.339, "c": 6.905, "beta": 120.26}, "sites": [["Sr", "4a", 0, 0.0478, 0], ["Sr", "4a", 0.0022, 0.3757, 0.5009], ["Ti", "4a", 0.2312, 0.2466, 0.232], ["As", "4a", 0.0016, 0.1611, 0.5021], ["As", "4a", 0.0012, 0.4241, 0.0013], ["O", "4a", 0.004, 0.211, 0.0076], ["O", "4a", 0.1171, 0.1016, 0.7302], ["O", "4a", 0.1387, 0.3621, 0.2304], ["O", "4a", 0.1701, 0.2253, 0.4808], ["O", "4a", 0.1723, 0.4813, 0.9796], ["O", "4a", 0.3305, 0.0198, 0.5262], ["O", "4a", 0.3347, 0.2732, 0.02], ["O", "4a", 0.3663, 0.1369, 0.2704], ["O", "4a", 0.3856, 0.3991, 0.7755]], "relaxed_in": "r²SCAN", "starting_structure": "a guess, made by putting other elements into another crystal's structure, and relaxing or resizing it with learned potentials"}, "values": {"spontaneous_polarisation_μC_per_cm2": 12.6, "switching_barrier_upper_bound_meV_per_atom": 2.8, "polar_well_depth_upper_bound_meV_per_atom": 2.8, "ideal_switching_field_upper_bound_MV_per_cm": 4.2, "its_components_along_the_axes_μC_per_cm2": {"a": -13.2, "c": -12.0}, "quanta_between_branches_μC_per_cm2": {"a": 32.9, "c": 30.1}, "shifts_along_the_polarisation_Å": {"Sr1": 0.02, "Sr2": 0.0, "Ti": 0.15, "As1": 0.0, "As2": 0.01, "O1": -0.02, "O2": 0.01, "O3": 0.03, "O4": 0.01, "O5": 0.0, "O6": 0.0, "O7": 0.0, "O8": -0.02, "O9": -0.01}, "reference_band_gap_eV": 3.0, "reference_energy_above_the_crystal_meV_per_atom": 2.8, "reference_structure": {"space_group": "C2/c", "cell": {"a": 7.56, "b": 16.376, "c": 6.88, "beta": 120.91}, "sites": [["Sr", "4e", 0, 0.1245, 0.25], ["Sr", "4e", 0, 0.5487, 0.25], ["Ti", "4c", 0.25, 0.25, 0], ["As", "4e", 0, 0.3389, 0.25], ["As", "4e", 0, 0.9241, 0.25], ["O", "4e", 0, 0.714, 0.25], ["O", "8f", 0.1163, 0.3987, 0.4793], ["O", "8f", 0.1392, 0.137, 0.9828], ["O", "8f", 0.1686, 0.2743, 0.2322], ["O", "8f", 0.1713, 0.0198, 0.7271]]}}, "ground_state": {"method": "r²SCAN", "program": "dft", "energy_above_hull_meV_per_atom": 0, "magnetic_order": "none"}, "notes_on_the_results": {"notes": ["The path has a gap at every point that was calculated.", "The search went on to far references, which take a large shear, or a shift of over 1.2 Å for some atom or 0.56 Å as a root mean square. Their paths' values are printed only for comparison, since a real crystal may well not switch by so long a route.", "A far one, in space group C2/c, lies 485 meV per atom above the crystal. Its unrelaxed path's barrier is 631 meV per atom, and it carries 27.7 μC/cm²."]}, "run_times": {"this_property": ["r²SCAN relaxation, 3 runs (28 atoms): from 15 s (36 k-points, 7 steps) to 56 s (36 k-points, 19 steps) on 16 vCPUs (AMD EPYC), summing to 86 s.", "r²SCAN single point, 2 runs (28 atoms): 15 s (96 k-points) and 16 s (120 k-points) on 16 vCPUs (AMD EPYC).", "r²SCAN single point with band energies, 4 runs (28 atoms): from 9 s (36 k-points, bands at 15 k-points) to 33 s (60 k-points, bands at 131 k-points) on 16 vCPUs (AMD EPYC), summing to 75 s.", "r²SCAN single point with Berry-phase polarisation, 15 runs (28 atoms, 4×4×4 k-mesh): 12 to 23 s each on 16 vCPUs (AMD EPYC), summing to 4.1 min.", "Together these used 1.9 vCPU-hours."]}}